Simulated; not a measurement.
{"formula": "BaSb2", "space_group": "P2_1/m", "property": "relaxed structure and formation energy", "method": {"name": "r²SCAN+rVV10", "program": "dft", "known_error": "On compounds with a large volume per atom in our tests, it missed measured formation enthalpies by 0.06 eV per atom and volumes by 1.7% on average."}, "notes": ["A learned potential took the relaxation's first steps, and DFT finished it. No distortion of lower symmetry was looked for, except any that an order of spins or orbitals brings, so the crystal may be unstable against one.", "The values with spin–orbit coupling rest on a further run, with no atom moved. All the others leave it out.", "The hull is built from a list of measured and predicted phases of these elements, in the same method. Most of those were relaxed by a learned potential and then loosely by DFT, which in a few left the potential's cell as it was.", "A label such as Sb1 counts that element's sites, in the structure's order.", "The formation energy is relative to bcc Ba and rhombohedral Sb.", "The relaxed crystal is itself among the listed phases, one from the Materials Project."], "caution": "Some of these results are doubtful; see the notes after them.", "structure": {"cell": {"a": 5.194, "b": 4.388, "c": 9.47, "beta": 101.14}, "sites": [["Ba", "2e", 0.0859, 0.25, 0.2151], ["Sb", "2e", 0.4536, 0.25, 0.8965], ["Sb", "2e", 0.6704, 0.25, 0.4782]], "relaxed_in": "r²SCAN+rVV10", "before_relaxation": {"source": "a calculated one from the Materials Project", "space_group": "P2_1/m", "cell": {"a": 5.227, "b": 4.439, "c": 9.642, "beta": 101.17}, "sites": [["Ba", "2e", 0.0838, 0.25, 0.217], ["Sb", "2e", 0.4583, 0.25, 0.8993], ["Sb", "2e", 0.6684, 0.25, 0.4785]]}}, "values": {"formation_energy_eV_per_atom": -0.903, "energy_above_hull_meV_per_atom": 0, "cohesive_energy_eV_per_atom": 3.51, "band_gap_eV": 0.0, "states_at_fermi_level_per_eV_per_atom": 0.08, "unenhanced_sommerfeld_coefficient_mJ_per_K2_per_mol_of_atoms": 0.18, "density_g_per_cm3": 5.97, "volume_Å3_per_atom": 35.29, "magnetic_order": "none", "formation_energy_with_spin_orbit_eV_per_atom": -0.907, "band_gap_with_spin_orbit_eV": 0.0, "states_at_fermi_level_with_spin_orbit_per_eV_per_atom": 0.08, "dimensions_of_bonding": 3, "is_polar": false, "nearest_neighbours_Å": {"Sb–Sb": 2.9, "Ba–Sb": 3.54}, "neighbours": {"Ba": "10 Sb at 3.54 to 4.01 Å", "Sb1": "2 Sb at 2.92 Å (97° apart) and 6 Ba (4 at 3.55, 1 at 3.87 and 1 at 4.01 Å)", "Sb2": "2 Sb at 2.90 Å (98° apart) and 4 Ba (1 at 3.54, 1 at 3.60 and 2 at 3.66 Å)"}, "lowest_mixture_of_other_formulas": [{"formula": "Ba2Sb3", "space_group": "P2_1/c", "share_of_atoms": 0.556, "formation_energy_eV_per_atom": -1.057, "structure_is_from": "the Materials Project"}, {"formula": "BaSb3", "space_group": "C2/m", "share_of_atoms": 0.444, "formation_energy_eV_per_atom": -0.695, "structure_is_from": "the Materials Project"}], "energy_above_that_mixture_meV_per_atom": -8}, "measured": ["Measured at an unlisted temperature: a = 5.176 Å, b = 4.356 Å, c = 9.431 Å and β = 101.55° (Eisenmann et al., Zeitschrift für Kristallographie - New Crystal Structures 216, 36, 2001; COD 8100903). The relaxed volume is 1.6% larger. In the measured cell, the relaxed fractional coordinates put every atom within 0.05 Å of its measured place."], "notes_on_the_results": {"notes": ["The states at the Fermi level are averaged over about 0.1 eV. Its bands overlap so little that this average may be what gives it most of them, so they and the Sommerfeld coefficient are only rough.", "Learned potentials relaxed some other structures of this formula and put them higher, and DFT didn't calculate them. The nearest are in space groups Pc and C2/m, and are estimated to lie about 65 and 110 meV per atom higher.", "No moments survive from a start with parallel spins.", "It has no gap, as the valence and conduction bands overlap, by at least 0.15 eV.", "With spin–orbit coupling it has no gap, as the valence and conduction bands overlap by at least 0.10 eV. Without it there is none, as they overlap by at least 0.15 eV. The two overlaps come from different k-points, so a change in them needn't all be the coupling's.", "Its bands, in r²SCAN+rVV10, touch or overlap only slightly, and that functional can close a real gap."]}, "run_times": {"relaxation_and_ground_state": ["The learned potential PET-MAD, first guess at the structure, which DFT may not use (6 atoms): 12 s on 4 vCPUs (Intel Xeon).", "r²SCAN+rVV10 single point, 3 runs (6 atoms): from 6 s (144 k-points, light settings) to 20 s (144 k-points, spin-polarised, light settings) on 4 vCPUs (AMD EPYC), summing to 41 s.", "r²SCAN+rVV10 relaxation, 2 runs (6 atoms): 33 s (180 k-points, 10 steps) and 73 s (432 k-points, 7 steps) on 16 vCPUs.", "r²SCAN+rVV10 single point with band energies, 3 runs (6 atoms, 224 k-points): from 4 s (bands at 37 k-points) to 9 s (bands at 319 k-points) on 16 vCPUs, summing to 21 s.", "r²SCAN+rVV10 single point with density of states (6 atoms, 105 k-points, 840-point k-mesh for the density of states): 6 s on 16 vCPUs (AMD EPYC).", "r²SCAN+rVV10+SOC single point with density of states (6 atoms, 105 k-points, 840-point k-mesh for the density of states): 76 s on 16 vCPUs (AMD EPYC).", "r²SCAN+rVV10+SOC single point with band energies (6 atoms, 105 k-points, bands at 16 k-points): 36 s on 16 vCPUs (Intel Xeon).", "Together these used 69 vCPU-minutes."]}}